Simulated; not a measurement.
{"formula": "Fr2RbYbCl6", "space_group": "Fm-3m", "property": "Bader charges", "method": {"name": "r²SCAN+rVV10, with Bader's analysis of the density", "program": "our DFT code", "known_error": "In our tests on over 100 crystals, our DFT code's and VASP's mean charges of an element differed by 0.01 e in the median, and by about 0.3 e at most, in perchlorates, where our DFT code's match a calculation with all the electrons."}, "notes": ["A Bader charge is not an oxidation state: in a salt it's usually smaller, and in an alloy it also counts how the atoms share the space.", "Our own script averages the atoms' charges, and gives any maximum of the density on a bond between two like atoms of a non-metal or metalloid to those atoms.", "The values leave out spin–orbit coupling.", "The remaining notes are on the crystal's structure and ground state.", "Nearly all the compounds of Fr from which the hull is built are copies of like elements' compounds, so a missing competing phase is likelier than usual.", "r²SCAN binds trivalent Yb too weakly, by about 0.6 eV for each Yb atom beyond its usual error, and divalent YbCl₂ by 0.4, in our tests against measurement. It also puts Yb's filled 4f levels too high, which narrows the gap of a compound of divalent Yb or closes it.", "Beside the open 4f shell of trivalent Ce, Eu or Yb, the gap in r²SCAN+rVV10 usually opens at the 4f levels, and was 4 to 8 times too narrow in our tests on five oxides.", "With spin–orbit coupling a gap in r²SCAN+rVV10 is usually too narrow, so it needn't be nearer the real one than the gap without.", "r²SCAN+rVV10 can choose the wrong magnetic order, or give one to a crystal that really has none."], "caution": "Some of these results are doubtful; see the notes after them.", "structure": {"cell": {"a": 11.258}, "sites": [["Fr", "8c", 0.25, 0.25, 0.25], ["Rb", "4a", 0, 0, 0], ["Yb", "4b", 0.5, 0.5, 0.5], ["Cl", "24e", 0.2706, 0, 0]], "relaxed_in": "r²SCAN+rVV10", "starting_structure": "a guess, made by putting other elements into another crystal's structure, with its cell estimated from like compounds, by learned potentials and a fit to DFT's volumes"}, "values": {"mean_charges_e": null}, "ground_state": {"method": "r²SCAN+rVV10", "program": "our DFT code", "energy_above_hull_meV_per_atom": 17, "magnetic_order": "ferromagnetic", "kind_of_order_is_decided_in_this_method": false}, "notes_on_the_results": {"notes": ["A run for this analysis departs from the ground state's: a moment differs by 2.00 μB. So one of the two isn't converged, or they are in different states. For that reason its figures, which follow, don't count as the crystal's values.", "Bader charges, in e, as each element's mean: Fr +0.91, Rb +0.85, Yb +2.07 and Cl −0.79.", "The atoms' regions have mean volumes, in Å³, of: Fr 47.8, Rb 25.1, Yb 13.4 and Cl 36.5.", "The remaining notes are on the crystal's structure and ground state.", "The magnetic order is undecided, since the lowest states are too close to rank with confidence. The spins lie 7.9 Å or more apart and hardly couple, so they would be paramagnetic at all but the lowest temperatures.", "A distortion to a lower symmetry strains the crystal by up to 1.5%, which is averaged out in the structure that is given."]}, "run_times": {"this_property": ["Our DFT code, r²SCAN+rVV10 single point with Bader charges (10 atoms, 5×5×5 k-mesh, spin-polarised): 69 s on 16 vCPUs (Intel Xeon)."]}}